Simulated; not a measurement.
{"formula": "CaY2Au2", "space_group": "P4/mbm", "property": "Bader charges", "method": {"name": "r²SCAN, with Bader's analysis of the density", "program": "our DFT code", "known_error": "In our tests on over 100 crystals, our DFT code's and VASP's mean charges of an element differed by 0.01 e in the median, and by about 0.3 e at most, in perchlorates, where our DFT code's match a calculation with all the electrons."}, "notes": ["A Bader charge is not an oxidation state: in a salt it's usually smaller, and in an alloy it also counts how the atoms share the space.", "Our own script averages the atoms' charges, and gives any maximum of the density on a bond between two like atoms of a non-metal or metalloid to those atoms.", "Electrons between the atoms, as in an electride, count as an atom's unless the density has a maximum there.", "The values leave out spin–orbit coupling."], "structure": {"cell": {"a": 8.224, "c": 3.817}, "sites": [["Ca", "2a", 0, 0, 0], ["Y", "4h", 0.1546, 0.6546, 0.5], ["Au", "4g", 0.3613, 0.8613, 0]], "relaxed_in": "r²SCAN", "starting_structure": "a calculated one from the Alexandria database"}, "values": {"mean_charges_e": {"Ca": 1.2, "Y": 1.6, "Au": -2.2}, "mean_basin_volumes_Å3": {"Ca": 16.8, "Y": 18.2, "Au": 37.9}}, "ground_state": {"method": "r²SCAN", "program": "our DFT code", "energy_above_hull_meV_per_atom": 40, "magnetic_order": "none"}, "run_times": {"this_property": ["Our DFT code, r²SCAN single point with Bader charges (10 atoms, 350 k-points): 15 s on 4 vCPUs (AMD EPYC)."]}}